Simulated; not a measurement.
{"formula": "Ta2Ni9Cu", "space_group": "P4/mmm", "property": "orbital make-up of the electronic states", "method": {"name": "r²SCAN, with Löwdin's projections of the states", "program": "our DFT code", "known_error": "In our tests on 61 crystals, our DFT code and VASP agreed within 0.05 eV on a centre and 1 point on a share nine times in ten, but another choice of orbitals often changes a share by 10 to 60% of itself, and typically moves a centre by 0.1 eV, or by 0.3 for an early metal's d and 0.7 for a metal's p."}, "notes": ["Our DFT code projects the states on free atoms' orbitals, made orthogonal by Löwdin's method, and our own script averages over energy, so counts and shares are approximate.", "A shell's centre is the mean energy of the middle 80% of its filled states, over all its element's atoms, and its marks are the means around their 10% and 90% points. Its count includes its share of the bonds, so a formally empty shell has one too.", "Energies are from the Fermi level, and states are counted down to −12 eV, or −17 for Ta 5d. A shell may have gaps between its marks, so its centre is a mean and needn't be a level. Weight in a distant band can pull a mark far out, and the centre too.", "Densities of states are of both spins, and are converged to about 5%, except beside narrow peaks and in dips. Those at the Fermi level are averaged over about 0.1 eV, so beside a steep edge they take in its tail.", "The rest of the states lies in shells that aren't named, such as most elements' outer s, or in no orbital, as between the atoms. Most metals' empty p shells aren't projected on, so their neighbours' counts and shares take in part of that weight.", "These states are calculated without spin–orbit coupling, which would split Ta 5d."], "caution": "The crystal's structure or ground state is in some doubt; see the notes after the results.", "structure": {"cell": {"a": 3.605, "c": 10.676}, "sites": [["Ta", "2g", 0, 0, 0.3228], ["Ni", "1c", 0.5, 0.5, 0], ["Ni", "2e", 0, 0.5, 0.5], ["Ni", "2h", 0.5, 0.5, 0.3325], ["Ni", "4i", 0, 0.5, 0.1617], ["Cu", "1a", 0, 0, 0]], "relaxed_in": "r²SCAN", "starting_structure": "a calculated one from the Alexandria database"}, "values": {"filled_shells": {"Ta 5d": {"electrons_per_atom": 4.1, "centre_eV": -3.69, "lower_mark_eV": -5.5, "upper_mark_eV": -1.3}, "Ni 3d": {"electrons_per_atom": 8.8, "centre_eV": -2.17, "lower_mark_eV": -4.1, "upper_mark_eV": -0.6}, "Cu 3d": {"electrons_per_atom": 9.8, "centre_eV": -2.6, "lower_mark_eV": -4.1, "upper_mark_eV": -0.9}}, "states_at_the_fermi_level_per_eV_per_atom": 0.44, "mean_states_per_eV_per_atom_in_ranges_from_the_fermi_level": {"−1.5 to 0 eV": 1.6, "−0.3 to 0 eV": 0.9, "0 to 0.3 eV": 0.2, "0 to 1.5 eV": 0.73}, "shares_at_the_fermi_level_percent": {"Ni 3d": 77, "Ta 5d": 7, "Cu 3d": 6, "the rest": 11}, "states_at_the_fermi_level_per_eV_per_atom_of_its_element": {"Ta 5d": 0.18, "Ni 3d": 0.45, "Cu 3d": 0.29}}, "ground_state": {"method": "r²SCAN", "program": "our DFT code", "energy_above_hull_meV_per_atom": 14, "magnetic_order": "ferromagnetic", "kind_of_order_is_decided_in_this_method": false}, "notes_on_the_results": {"notes": ["Within 1.5 eV of the Fermi level the density of states, per eV and atom and averaged over about 0.1 eV, is highest (2.28) at −1.45 eV. Within 1.5 eV of the Fermi level it is lowest (0.093) at +0.35 eV.", "The remaining notes are on the crystal's structure and ground state.", "The magnetic order is undecided, since the lowest states are too close to rank with confidence. DFT often gives a metal weak moments that the real one lacks, so this one's may not be real."]}, "run_times": {"this_property": ["Our DFT code, r²SCAN single point with density of states, 2 runs (12 atoms, 1,944-point k-mesh for the density of states, spin-polarised): 94 s (400 k-points) and 2.1 min (1,125 k-points) on 16 vCPUs (AMD EPYC)."]}}